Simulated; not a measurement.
{"formula": "La2Ir4SbAs3", "space_group": "P-4m2", "property": "electric field gradients and quadrupole couplings", "method": {"name": "r²SCAN", "program": "dft", "known_error": "These runs use's own PAW data, which differ from the ground state's."}, "notes": ["The gradients are for atoms at rest. Vzz is the tensor's principal value of largest size. A coupling is the size of eQVzz/h, for the isotope's tabulated quadrupole moment Q (Stone, IAEA, INDC(NDS)-0833, 2021). A site's number counts its element's sites in the structure's order.", "Spin–orbit coupling is left out, which can move the gradients at and beside Ir and Sb. In our tests it moved some heavy elements' by next to nothing, and Bi's in Bi₂Se₃ by over half."], "caution": "Some of these results are doubtful; see the notes after them.", "structure": {"cell": {"a": 4.315, "c": 10.445}, "sites": [["La", "2g", 0, 0.5, 0.2418], ["Ir", "1a", 0, 0, 0], ["Ir", "1b", 0.5, 0.5, 0], ["Ir", "2g", 0, 0.5, 0.6329], ["Sb", "1c", 0.5, 0.5, 0.5], ["As", "1d", 0, 0, 0.5], ["As", "2g", 0, 0.5, 0.8659]], "relaxed_in": "r²SCAN", "starting_structure": "a calculated one from the Alexandria database"}, "values": {"sites": {"La": {"Vzz_1e21_V_per_m2": 4.04, "asymmetry": 0.59, "isotope": "139La", "quadrupole_coupling_size_MHz": 20.1, "highest_NQR_line_MHz": 4.16}, "Ir1": {"Vzz_1e21_V_per_m2": -22.0, "asymmetry": 0.0, "Vzz_axis": "along c", "isotope": "191Ir", "quadrupole_coupling_size_MHz": 434, "highest_NQR_line_MHz": 217}, "Ir2": {"Vzz_1e21_V_per_m2": -21.0, "asymmetry": 0.0, "Vzz_axis": "along c", "isotope": "191Ir", "quadrupole_coupling_size_MHz": 413, "highest_NQR_line_MHz": 207}, "Ir3": {"Vzz_1e21_V_per_m2": 9.31, "asymmetry": 0.61, "Vzz_axis": "at right angles to c", "isotope": "191Ir", "quadrupole_coupling_size_MHz": 184, "highest_NQR_line_MHz": 97.4}, "Sb": {"Vzz_1e21_V_per_m2": -13.5, "asymmetry": 0.0, "isotope": "121Sb", "quadrupole_coupling_size_MHz": 177, "highest_NQR_line_MHz": 53.1}, "As1": {"Vzz_1e21_V_per_m2": -7.28, "asymmetry": 0.0, "isotope": "75As", "quadrupole_coupling_size_MHz": 54.8, "highest_NQR_line_MHz": 27.4}, "As2": {"Vzz_1e21_V_per_m2": -2.74, "asymmetry": 0.14, "isotope": "75As", "quadrupole_coupling_size_MHz": 20.6, "highest_NQR_line_MHz": 10.3}}}, "ground_state": {"method": "r²SCAN", "program": "dft", "energy_above_hull_meV_per_atom": 91, "magnetic_order": "none"}, "notes_on_the_results": {"notes": ["By Löwdin's projections in the DFT code, Ir1's d orbitals hold 8.06 electrons, and dxy + dx²−y² − (dxz + dyz)/2 − dz² is −0.19, with z along the axis of Vzz; Ir2's d orbitals hold 8.07 electrons, and dxy + dx²−y² − (dxz + dyz)/2 − dz² is −0.19, with z along the axis of Vzz; Ir3's d orbitals hold 8.18 electrons, and dxy + dx²−y² − (dxz + dyz)/2 − dz² is +0.03, with z along the axis of Vzz. These counts move charge from anions to cations, so they compare only between sites with like neighbours, and to about 0.03 electron. A positive imbalance makes Vzz more positive, but uneven p orbitals, which aren't counted, often outweigh it.", "The gradient at Ir1, Ir2 and Ir3 is less sure than the known error says.", "At La, Sb, As1 and As2, a coarser mesh of k-points may change the gradient by up to a quarter, or by 0.04 × 10²¹ V/m² where it is small."]}, "run_times": {"this_property": ["r²SCAN single point with electric field gradients (10 atoms, 2,000 k-points): 3.4 min on 4 vCPUs (Intel Xeon).", "r²SCAN single point with electric field gradients on a coarser k-mesh as a check (10 atoms, 968 k-points): 43 s on 4 vCPUs (Intel Xeon).", "r²SCAN single point (10 atoms, 432 k-points): 43 s on 4 vCPUs (AMD EPYC).", "Together these used 19 vCPU-minutes."]}}